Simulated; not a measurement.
{"formula": "CaLaAuIn", "space_group": "F-43m", "property": "orbital make-up of the electronic states", "method": {"name": "r²SCAN, with Löwdin's projections of the states", "program": "our DFT code", "known_error": "In our tests on 61 crystals, our DFT code and VASP agreed within 0.05 eV on a centre and 1 point on a share nine times in ten, but another choice of orbitals often changes a share by 10 to 60% of itself, and typically moves a centre by 0.1 eV, or by 0.3 for an early metal's d and 0.7 for a metal's p."}, "notes": ["Our DFT code projects the states on free atoms' orbitals, made orthogonal by Löwdin's method, and our own script averages over energy, so counts and shares are approximate.", "A shell's centre is the mean energy of the middle 80% of its filled states, over all its element's atoms, and its marks are the means around their 10% and 90% points. Its count includes its share of the bonds, so a formally empty shell has one too.", "Energies are from the Fermi level, and states are counted down to −12 eV, or −17 for La 5d, In 5s and In 5p. A shell may have gaps between its marks, so its centre is a mean and needn't be a level. Weight in a distant band can pull a mark far out, and the centre too.", "Densities of states are of both spins, and are converged to about 5%, except beside narrow peaks and in dips. Those at the Fermi level are averaged over about 0.1 eV, so beside a steep edge they take in its tail.", "The rest of the states lies in shells that aren't named, such as most elements' outer s, or in no orbital, as between the atoms. Most metals' empty p shells aren't projected on, so their neighbours' counts and shares take in part of that weight.", "The empty d shell of Ca is projected on for the shares, and not for the counts.", "The d shells of Ca and La are wide enough to take in part of the neighbours' states, so their weight in the filled states and at the Fermi level can be too high.", "The f shell of La is empty in the free atom, so its count is mixed in from other states, and its weight in the filled states and at the Fermi level depends much on the projection.", "These states are calculated without spin–orbit coupling, which would split Au 5d and In 5p."], "structure": {"cell": {"a": 7.61}, "sites": [["Ca", "4a", 0, 0, 0], ["La", "4b", 0.5, 0.5, 0.5], ["Au", "4c", 0.25, 0.25, 0.25], ["In", "4d", 0.75, 0.75, 0.75]], "relaxed_in": "r²SCAN", "starting_structure": "a calculated one from the Alexandria database"}, "values": {"filled_shells": {"La 5d": {"electrons_per_atom": 2.4, "centre_eV": -2.05, "lower_mark_eV": -5.1, "upper_mark_eV": -0.3}, "La 4f": {"electrons_per_atom": 0.1, "centre_eV": -1.47, "lower_mark_eV": -4.4, "upper_mark_eV": -0.1}, "Au 5d": {"electrons_per_atom": 9.7, "centre_eV": -4.34, "lower_mark_eV": -4.5, "upper_mark_eV": -3.9}, "In 5s": {"electrons_per_atom": 1.4, "centre_eV": -5.32, "lower_mark_eV": -6.2, "upper_mark_eV": -3.3}, "In 5p": {"electrons_per_atom": 2.6, "centre_eV": -1.27, "lower_mark_eV": -4.1, "upper_mark_eV": -0.2}}, "states_at_the_fermi_level_per_eV_per_atom": 0.67, "mean_states_per_eV_per_atom_in_ranges_from_the_fermi_level": {"−1.5 to 0 eV": 0.7, "−0.3 to 0 eV": 0.6, "0 to 0.3 eV": 0.53, "0 to 1.5 eV": 0.62}, "shares_at_the_fermi_level_percent": {"In 5p": 38, "La 5d": 28, "Ca 3d": 13, "Au 5d": 5, "La 4f": 4, "In 5s": 1, "the rest": 11}, "states_at_the_fermi_level_per_eV_per_atom_of_its_element": {"Ca 3d": 0.34, "La 5d": 0.75, "La 4f": 0.12, "Au 5d": 0.14, "In 5s": 0.027, "In 5p": 1.01}}, "ground_state": {"method": "r²SCAN", "program": "our DFT code", "energy_above_hull_meV_per_atom": 51, "magnetic_order": "none"}, "notes_on_the_results": {"notes": ["Within 1.5 eV of the Fermi level the density of states, per eV and atom and averaged over about 0.1 eV, is highest (1.23) at +1.20 eV. It stays above half of that from +0.78 to +1.33 eV. Within 1.5 eV of the Fermi level it is lowest (0.29) at +0.45 eV."]}, "run_times": {"this_property": ["Our DFT code, r²SCAN single point with density of states, 2 runs (4 atoms, 8×8×8 k-mesh, 15×15×15 k-mesh for the density of states): 23 to 25 s each on 4 vCPUs (AMD EPYC).", "Of these, the runs added for the analysis of the shells (methods run: r²SCAN) used 92 vCPU-seconds.", "Of these, the runs added for the analysis of the Fermi level (methods run: r²SCAN) used 1.7 vCPU-minutes.", "A calculation may also rest on runs that weren't added for it."]}}